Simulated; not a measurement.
{"formula": "Sc5Ir6Zn", "space_group": "Immm", "property": "Mössbauer parameters", "of": {"nucleus": "193Ir"}, "method": {"name": "r²SCAN", "program": "dft", "known_error": "These runs use's own PAW data, which differ from the ground state's."}, "notes": ["Spin–orbit coupling is left out, which can move the gradients at and beside Ir. In our tests it moved some heavy elements' by next to nothing, and Bi's in Bi₂Se₃ by over half.", "Where the asymmetry is near 1, the signs and Vzz's axis say little."], "caution": "Some of these results are doubtful; see the notes after them.", "structure": {"cell": {"a": 4.488, "b": 6.368, "c": 13.448}, "sites": [["Sc", "2a", 0, 0, 0], ["Sc", "4i", 0, 0, 0.339], ["Sc", "4j", 0.5, 0, 0.1676], ["Ir", "4h", 0, 0.2507, 0.5], ["Ir", "8l", 0, 0.2505, 0.1662], ["Zn", "2d", 0.5, 0, 0.5]], "relaxed_in": "r²SCAN", "starting_structure": "a calculated one from the Alexandria database"}, "values": {"sites": {"Ir1": {"isomer_shift_mm_per_s": 0.52, "quadrupole_splitting_mm_per_s": 1.33, "Vzz_1e21_V_per_m2": 7.76, "asymmetry": 0.84, "Vzz_axis": "along c"}, "Ir2": {"isomer_shift_mm_per_s": 0.81, "quadrupole_splitting_mm_per_s": -1.0, "Vzz_1e21_V_per_m2": -6.4, "asymmetry": 0.32, "Vzz_axis": "along its bonds to Sc and Zn"}}, "mean_isomer_shift_mm_per_s": 0.71}, "ground_state": {"method": "r²SCAN", "program": "dft", "energy_above_hull_meV_per_atom": 7, "magnetic_order": "none"}, "notes_on_the_results": {"notes": ["The parameters are for atoms at rest. Velocities are for the γ ray of 73 keV. The splitting has the sign of eQVzz, for the ground level's tabulated quadrupole moment Q of +751 mb (Stone, IAEA, INDC(NDS)-0833, 2021). A site's number counts its element's sites in the structure's order.", "At Ir2, a coarser mesh of k-points changes the quadrupole splitting by 0.07 mm/s.", "By Löwdin's projections in the DFT code, Ir1's d orbitals hold 8.20 electrons, and dxy + dx²−y² − (dxz + dyz)/2 − dz² is +0.04, with z along the axis of Vzz; Ir2's d orbitals hold 8.16 electrons, and dxy + dx²−y² − (dxz + dyz)/2 − dz² is −0.04, with z along the axis of Vzz. These counts move charge from anions to cations, so they compare only between sites with like neighbours, and to about 0.03 electron. A positive imbalance makes Vzz more positive, but uneven p orbitals, which aren't counted, often outweigh it.", "The isomer shift is against Ir metal, from the density at the nucleus by a straight line that is fitted to the measured shifts of 7 sites. So few sites make the known error itself unsure, and five of them are complex ions, which we calculated in salts of our own choice."]}, "run_times": {"this_property": ["r²SCAN single point with electric field gradients (12 atoms, 960 k-points): 82 s on 4 vCPUs (Intel Xeon).", "r²SCAN single point with electric field gradients on a coarser k-mesh as a check (12 atoms, 480 k-points): 64 s on 4 vCPUs (Intel Xeon).", "r²SCAN single point (12 atoms, 480 k-points): 16 s on 16 vCPUs (AMD EPYC).", "Together these used 14 vCPU-minutes."]}}